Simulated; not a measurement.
{"formula": "Ba2Au7Ga2", "space_group": "C2/m", "property": "Bader charges", "method": {"name": "r²SCAN, with Bader's analysis of the density", "program": "our DFT code", "known_error": "In our tests on over 100 crystals, our DFT code's and VASP's mean charges of an element differed by 0.01 e in the median, and by about 0.3 e at most, in perchlorates, where our DFT code's match a calculation with all the electrons."}, "notes": ["Sites are numbered by element in the order of the structure's list, and are given only where an element's atoms differ by 0.05 e or more.", "A Bader charge is not an oxidation state: in a salt it's usually smaller, and in an alloy it also counts how the atoms share the space.", "Our own script averages the atoms' charges, and gives any maximum of the density on a bond between two like atoms of a non-metal or metalloid to those atoms.", "Electrons between the atoms, as in an electride, count as an atom's unless the density has a maximum there.", "The values leave out spin–orbit coupling."], "structure": {"cell": {"a": 7.439, "b": 14.312, "c": 5.137, "beta": 97.97}, "sites": [["Ba", "4g", 0, 0.1698, 0], ["Au", "2c", 0, 0, 0.5], ["Au", "4i", 0.3144, 0, 0.2601], ["Au", "8j", 0.184, 0.3348, 0.428], ["Ga", "4i", 0.339, 0, 0.7856]], "relaxed_in": "r²SCAN", "starting_structure": "a calculated one from the Alexandria database"}, "values": {"mean_charges_e": {"Ba": 1.42, "Au": -0.58, "Ga": 0.61}, "charges_of_unlike_sites_e": {"Au1": -0.51, "Au2": -0.62, "Au3": -0.58}, "mean_basin_volumes_Å3": {"Ba": 27.0, "Au": 26.8, "Ga": 14.5}}, "ground_state": {"method": "r²SCAN", "program": "our DFT code", "energy_above_hull_meV_per_atom": 85, "magnetic_order": "none"}, "run_times": {"this_property": ["Our DFT code, r²SCAN single point with Bader charges (11 atoms, 360 k-points): 23 s on 16 vCPUs (Intel Xeon)."]}}